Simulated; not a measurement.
{"formula": "Sc3MoAl8", "space_group": "R3m", "property": "relaxed structure and formation energy", "method": {"name": "r²SCAN", "program": "dft", "known_error": "On alloys and other crystals with few anions or none in our tests, it missed measured formation enthalpies by 0.05 eV per atom and volumes by 1.5% on average. Its competing phases and elements may have used any of our builds. Put on one zero, their energies agreed within 0.13 meV per atom in nine of ten, but about one magnetic run in fifty ended in another state."}, "notes": ["A learned potential took the relaxation's first steps, and DFT finished it. No distortion of lower symmetry was looked for, except any that an order of spins or orbitals brings, so the crystal may be unstable against one.", "The hull is built from a list of measured and predicted phases of these elements, in the same method. Most of those were relaxed by a learned potential and then loosely by DFT, which in a few left the potential's cell as it was.", "In our tests the cohesive energies of 22 transition metals missed by 0.4 eV per atom on average, and a compound carries its elements' errors in proportion.", "The states at the Fermi level are averaged over about 0.1 eV.", "A label such as Sc1 counts that element's sites, in the structure's order.", "The formation energy is relative to hcp Sc (ferromagnetic in r²SCAN, unlike the real metal; the moments lower that metal by about 40 meV per Sc atom), bcc Mo and fcc Al.", "Our list of phases has no other structure of this formula, so none was compared."], "values": {"formation_energy_eV_per_atom": -0.416, "energy_above_hull_meV_per_atom": 71, "cohesive_energy_eV_per_atom": 4.29, "band_gap_eV": 0.0, "states_at_fermi_level_per_eV_per_atom": 0.44, "unenhanced_sommerfeld_coefficient_mJ_per_K2_per_mol_of_atoms": 1.04, "density_g_per_cm3": 3.64, "volume_Å3_per_atom": 16.98, "magnetic_order": "none", "dimensions_of_bonding": 3, "is_polar": true, "nearest_neighbours_Å": {"Al–Al": 2.59, "Sc–Al": 3.0, "Mo–Al": 3.03}, "neighbours": {"Sc1": "12 Al (3 at 3.00, 3 at 3.06 and 6 at 3.07 Å), 3 Mo at 3.21 Å and 1 Sc at 3.25 Å", "Sc2": "12 Al (3 at 3.07, 6 at 3.09 and 3 at 3.14 Å) and 4 Sc (3 at 3.24 and 1 at 3.25 Å)", "Sc3": "12 Al (6 at 3.05, 3 at 3.08 and 3 at 3.20 Å), 1 Mo at 3.10 Å and 3 Sc at 3.24 Å", "Mo": "12 Al (6 at 3.03, 3 at 3.06 and 3 at 3.07 Å) and 4 Sc (1 at 3.10 and 3 at 3.21 Å)", "Al1": "6 Al at 2.59 Å, 3 Sc at 3.06 Å and 3 Mo at 3.07 Å [icosahedron]", "Al2": "6 Al (3 at 2.66 and 3 at 2.67 Å) and 6 Sc (3 at 3.07 and 3 at 3.08 Å) [icosahedron]", "Al3": "6 Al at 2.59 to 2.66 Å, 4 Sc (1 at 3.00, 2 at 3.05 and 1 at 3.14 Å) and 2 Mo at 3.03 Å [icosahedron]", "Al4": "6 Al at 2.59 to 2.67 Å, 1 Mo at 3.06 Å and 5 Sc (2 at 3.07, 2 at 3.09 and 1 at 3.20 Å) [icosahedron]"}, "lowest_mixture_of_other_formulas": [{"formula": "ScAl2", "space_group": "Fd-3m", "share_of_atoms": 0.75, "formation_energy_eV_per_atom": -0.53, "structure_is_from": "the Materials Project"}, {"formula": "Mo3Al8", "space_group": "C2/m", "share_of_atoms": 0.218, "formation_energy_eV_per_atom": -0.372, "structure_is_from": "the Materials Project"}, {"formula": "Mo3Al", "space_group": "Pm-3n", "share_of_atoms": 0.032, "formation_energy_eV_per_atom": -0.257, "structure_is_from": "the Materials Project"}], "energy_above_that_mixture_meV_per_atom": 71}, "structure": {"cell": {"a": 5.232, "c": 25.781}, "sites": [["Sc", "3a", 0, 0, 0], ["Sc", "3a", 0, 0, 0.1259], ["Sc", "3a", 0, 0, 0.5048], ["Mo", "3a", 0, 0, 0.6251], ["Al", "3a", 0, 0, 0.3138], ["Al", "3a", 0, 0, 0.8142], ["Al", "9b", 0.166, 0.834, 0.8992], ["Al", "9b", 0.1672, 0.8328, 0.3953]], "relaxed_in": "r²SCAN", "before_relaxation": {"source": "a calculated one from the Alexandria database", "space_group": "R3m", "cell": {"a": 5.253, "c": 25.868}, "sites": [["Sc", "3a", 0, 0, 0], ["Sc", "3a", 0, 0, 0.1257], ["Sc", "3a", 0, 0, 0.5046], ["Mo", "3a", 0, 0, 0.625], ["Al", "3a", 0, 0, 0.3138], ["Al", "3a", 0, 0, 0.8141], ["Al", "9b", 0.166, 0.834, 0.8992], ["Al", "9b", 0.1672, 0.8328, 0.3953]]}}, "notes_on_the_results": {"notes": ["No lower state came from starting with parallel or opposed spins."]}, "run_times": {"relaxation_and_ground_state": ["The learned potential PET-MAD, first guess at the structure, which DFT may not use (12 atoms): 10 s on 4 vCPUs (AMD EPYC).", "r²SCAN single point, 7 runs (12 atoms): from 9 s (196 k-points, light settings) to 27 s (196 k-points, spin-polarised, light settings) on 4 vCPUs, summing to 2.1 min.", "r²SCAN single point, 3 runs (24 atoms, spin-polarised, light settings): from 12 s (98 k-points) to 30 s (100 k-points) on 16 vCPUs (AMD EPYC), summing to 71 s.", "r²SCAN relaxation (12 atoms, 196 k-points, 5 steps): 7 s on 16 vCPUs (AMD EPYC).", "r²SCAN single point with band energies (12 atoms, 256 k-points, bands at 150 k-points): 10 s on 16 vCPUs (AMD EPYC).", "Together these used 32 vCPU-minutes."]}}